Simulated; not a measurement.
{"material": "amorphous Si₆₃Ca₁₄Zn₁₂B₁₁ oxide", "nominal_atomic_percent": {"B": 4.1, "Ca": 5.21, "O": 62.76, "Si": 23.46, "Zn": 4.47}, "how_its_cells_were_made": "The learned potential PET-MAD-S 1.6 cooled 6 melts of about 99 atoms (starting temperature 4000 to 4500 K) at 110 to 120 K/ps, with its pressure corrected to DFT's, to 45% of their starting temperature, and then to 300 K in a few ps. VASP, in r²SCAN+rVV10 without spin, then relaxed each glass's atoms and volume at 0 K. Springs kept the hot anions from pairing. So fast a quench leaves more disorder than a real glass has, and the composition may really crystallise or unmix.", "cell": "Number 3 of 6. One cell's values scatter about the glass's.", "atoms_in_the_cell": {"B": 4, "Ca": 6, "O": 62, "Si": 23, "Zn": 4}, "structure": {"method": "A learned potential's quench, last relaxed in r²SCAN+rVV10 by our DFT code.", "cubic_cell_side_angstrom": 11.136, "positions_angstrom": {"B": [[7.61, 10.87, 0.49], [6.38, 0.48, 2.56], [9.28, 0.7, 6.56], [5.16, 9.6, 3.47]], "Ca": [[5.78, 6.15, 7.84], [6.53, 1.13, 8.84], [6.9, 9.8, 5.96], [0.03, 5.39, 6.55], [0.73, 1.97, 7.51], [0.16, 9.01, 7.41]], "O": [[5.24, 2.37, 10.6], [3.16, 7.18, 9.21], [6.06, 5.71, 10.13], [0.98, 8.54, 9.82], [7.45, 10.18, 8.27], [7.2, 10.75, 1.74], [5.73, 8.05, 0.2], [2.97, 1.49, 6.14], [8.57, 8.28, 4.79], [4.64, 9.28, 2.26], [10.95, 10.1, 0.51], [10.11, 5.01, 0.99], [7.72, 4.23, 7.44], [0.78, 3.2, 1.67], [10.48, 0.2, 6.88], [7.43, 3.46, 0.84], [5.89, 10.71, 3.71], [7.21, 1.48, 3.21], [1.17, 9.72, 2.76], [8.72, 5.73, 5.54], [5.27, 1.04, 1.85], [7.91, 3.27, 4.99], [1.46, 6.97, 7.18], [9.86, 7.44, 7.01], [4.23, 10.31, 6.41], [7.12, 7.63, 6.73], [4.24, 6.66, 1.78], [4.2, 0.84, 8.43], [8.1, 2.97, 9.52], [3.08, 8.52, 0.34], [3.63, 0.42, 10.97], [2.11, 7.3, 3.15], [4.17, 3.52, 5.15], [3.96, 7.77, 6.82], [11.13, 8.1, 4.46], [7.87, 9.74, 10.92], [7.9, 6.54, 0.73], [7.75, 0.93, 10.93], [8.53, 0.38, 5.44], [6.12, 5.15, 5.71], [7.51, 7.72, 9.47], [9.46, 3.23, 2.86], [2.3, 2.42, 3.71], [1.63, 0.85, 9.1], [9.76, 9.18, 9.36], [5.81, 4.38, 3.19], [9.69, 9.43, 2.68], [3.73, 5.31, 7.54], [2.56, 4.79, 2.56], [4.04, 6.0, 4.34], [1.46, 3.6, 5.96], [2.31, 9.08, 5.12], [10.28, 7.54, 0.3], [3.3, 2.65, 1.24], [3.11, 9.79, 9.14], [4.93, 8.75, 4.56], [10.31, 3.68, 7.89], [8.63, 1.67, 7.42], [9.85, 2.5, 0.32], [5.77, 1.21, 6.54], [10.68, 0.7, 2.59], [9.52, 6.82, 2.77]], "Si": [[4.4, 1.61, 0.64], [2.24, 3.22, 2.3], [9.7, 8.16, 3.64], [10.35, 3.48, 1.54], [1.43, 8.56, 3.84], [2.96, 6.67, 7.64], [9.45, 6.46, 1.18], [7.63, 4.56, 5.84], [10.74, 8.85, 10.64], [5.05, 4.73, 4.53], [4.25, 0.75, 6.8], [8.1, 9.25, 9.38], [8.82, 3.17, 8.06], [8.3, 2.47, 11.07], [3.25, 6.16, 2.95], [4.43, 8.13, 1.15], [10.93, 10.36, 2.12], [2.68, 2.87, 5.23], [6.81, 6.99, 10.76], [2.61, 8.49, 9.94], [8.54, 7.28, 6.14], [3.81, 8.91, 5.73], [3.03, 0.25, 9.47]], "Zn": [[6.92, 1.63, 5.13], [5.89, 4.08, 10.97], [9.17, 1.29, 3.48], [7.44, 3.49, 2.84]]}}, "density": {"method": "The volume that VASP's r²SCAN+rVV10 gave after the learned potential's quench.", "known_error": "It was 4% from the measured density (root mean square) in 45 oxide glasses and dense films.", "g_per_cm3": 2.63}, "thermal_conductivity": {"method": "Calculated by the harmonic theory of Allen and Feldman, in r²SCAN+rVV10 without spin, by our plane-wave PAW DFT code. That relaxed the cell's atoms again at its volume, to 0.003 eV/Å, and found its force constants by perturbation theory, at 500 eV and Γ. They were interpolated to 4×4×4 wavevectors, with the long-ranged forces of the Born charges. A mode's diffusivity sums its couplings to the others by the heat flux, and we gave that sum's delta function a Gaussian's standard deviation of 1.4 meV, which is four spacings of the lower half of the modes. The modes have Bose–Einstein statistics, and the structure is frozen at every temperature. Anharmonicity, the long free paths of sound waves, any electrons' heat and a film's interfaces are left out.", "known_error": "It usually reads low, and it failed its check on films. For about 55 bulk oxide glasses at room temperature, it gave a median 0.8 of the measured value, and 0.65 to 1.1 for eight in ten. About a quarter of those were measured as diffusivities, which we multiplied by our own heat capacities. For 19 oxide and nitride films the median was 0.8 too, but that range was 0.5 to 1.6, and it predicted the changes between one laboratory's films no better than assuming none. In–Zn and In–Ga–Zn oxides read 0.45 to 0.75, and no oxide of Hf or Zr could be checked. Other temperatures are nearly unchecked, and the cold values can be much lower still, as Si₃N₄'s was at 100 K.", "at_300_k_w_per_m_k": 0.808, "along_x_y_and_z_at_300_k_w_per_m_k": [0.858, 0.752, 0.814], "by_temperature_w_per_m_k": {"100 K": 0.435, "150 K": 0.583, "200 K": 0.683, "250 K": 0.755, "300 K": 0.808, "400 K": 0.881, "500 K": 0.928, "600 K": 0.958}}, "dielectric_response": {"method": "Perturbation theory in r²SCAN+rVV10 by our DFT code, on a shifted 2×2×2 mesh, with the ions' part from the harmonic modes at Γ. One soft mode can dominate that part in a cell.", "known_error": "These weren't themselves checked against measurements. In 356 oxide cells both constants were a median 2% above those of a method in VASP, whose static constant erred by about 25% against measured oxides. That one was 1.6 to 1.8 times too high for five of nine films with much La or Zr, and only 0.4 to 0.6 of the four highest measured constants, those of Nb₂O₅, SrTa₂O₆, LaLuO₃ and a bismuth borate.", "electronic_dielectric_constant": 2.41, "static_dielectric_constant": 5.74, "mean_born_charges_e": {"B": 2.27, "Ca": 2.35, "O": -1.68, "Si": 3.19, "Zn": 1.95}}, "run_times": ["r²SCAN+rVV10 relaxation, perturbation theory with a field and Allen–Feldman sums in our DFT code (99 atoms): 429 s on 16 vCPUs (AMD EPYC)."]}